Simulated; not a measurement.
{"formula": "V2Rh3Pt3", "space_group": "Pmmm", "property": "electric field gradients and quadrupole couplings", "method": {"name": "r²SCAN", "program": "dft", "known_error": "These runs use the DFT code's usual PAW data, as the ground state did."}, "notes": ["The gradients are for atoms at rest. Vzz is the tensor's principal value of largest size. A coupling is the size of eQVzz/h, for the isotope's tabulated quadrupole moment Q (Stone, IAEA, INDC(NDS)-0833, 2021). A site's number counts its element's sites in the structure's order.", "Spin–orbit coupling is left out, which can move the gradients at and beside Pt. In our tests it moved some heavy elements' by next to nothing, and Bi's in Bi₂Se₃ by over half.", "The gradients are those of the magnetic state, whose order, uneven filling of the orbitals or slight distortion can give a site a gradient or an asymmetry that the structure's symmetry forbids. Where it makes a site's atoms differ, the largest is given. An NQR line leaves out the hyperfine field of that order, which would split it.", "The remaining notes are on the crystal's structure and ground state.", "r²SCAN can give a metal moments that are too large, or that the real one lacks, and can choose the wrong order."], "caution": "Some of these results are doubtful; see the notes after them.", "values": {"sites": {"V": {"Vzz_1e21_V_per_m2": -1.69, "asymmetry": 0.75, "isotope": "51V", "quadrupole_coupling_size_MHz": 2.12, "highest_NQR_line_MHz": 0.428}, "Rh1": {"Vzz_1e21_V_per_m2": -2.53, "asymmetry": 0.23}, "Rh2": {"Vzz_1e21_V_per_m2": -2.61, "asymmetry": 0.11}, "Rh3": {"Vzz_1e21_V_per_m2": -2.12, "asymmetry": 0.21}, "Pt1": {"Vzz_1e21_V_per_m2": -5.36, "asymmetry": 0.29, "Vzz_axis": "along a"}, "Pt2": {"Vzz_1e21_V_per_m2": -4.71, "asymmetry": 0.2, "Vzz_axis": "along c"}}}, "structure": {"cell": {"a": 3.834, "b": 3.875, "c": 7.593}, "sites": [["V", "2q", 0, 0, 0.2451], ["Rh", "1b", 0.5, 0, 0], ["Rh", "1d", 0.5, 0, 0.5], ["Rh", "1e", 0, 0.5, 0], ["Pt", "1g", 0, 0.5, 0.5], ["Pt", "2t", 0.5, 0.5, 0.2477]], "relaxed_in": "r²SCAN", "starting_structure": "a calculated one from the Alexandria database"}, "ground_state": {"method": "r²SCAN", "program": "dft", "energy_above_hull_meV_per_atom": 0, "magnetic_order": "ferromagnetic"}, "notes_on_the_results": {"notes": ["By Löwdin's projections in the DFT code, Pt1's d orbitals hold 8.88 electrons, and dxy + dx²−y² − (dxz + dyz)/2 − dz² is +0.02, with z along the axis of Vzz; Pt2's d orbitals hold 8.86 electrons, and dxy + dx²−y² − (dxz + dyz)/2 − dz² is +0.02, with z along the axis of Vzz. These counts move charge from anions to cations, so they compare only between sites with like neighbours, and to about 0.03 electron. A positive imbalance makes Vzz more positive, but uneven p orbitals, which aren't counted, often outweigh it.", "The gradient at Pt1 and Pt2 is what is left of large parts that cancel.", "At V, Rh1, Rh2 and Rh3, a coarser mesh of k-points may change the gradient by up to a quarter, or by 0.04 × 10²¹ V/m² where it is small.", "We haven't compared a gradient at Pt1 and Pt2 with measurement, so the known error doesn't cover it."]}, "run_times": {"this_property": ["r²SCAN single point with electric field gradients (8 atoms, 3,564 k-points, spin-polarised): 76 s on 16 vCPUs (Intel Xeon).", "r²SCAN single point with electric field gradients on a coarser k-mesh as a check, 3 runs (8 atoms, 1,584 k-points, spin-polarised): 53 s to 3.2 min each on 16 vCPUs (Intel Xeon), summing to 6.1 min.", "r²SCAN search for the lowest filling of the orbitals with electric field gradients on a coarser k-mesh as a check (8 atoms, 1,584 k-points, spin-polarised): 2.3 min on 16 vCPUs (Intel Xeon).", "r²SCAN single point (8 atoms, 800 k-points, spin-polarised): 43 s on 16 vCPUs (AMD EPYC).", "Together these used 2.8 vCPU-hours."]}}